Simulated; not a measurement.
{"material": "amorphous Nb₀.₇B₀.₃O₂.₂ on Si", "family": "amorphous insulators on silicon, germanium and other cubic channels", "design": {"channel": "Si", "host": "Nb", "guest": "B", "share": 0.3, "nitrogen": 0}, "what": "one cell of amorphous Nb₀.₇B₀.₃O₂.₂", "formula": "Nb24B10O75", "method": "Quenched from the melt with the learned potential PET-MAD, which also gave the vibrations, and relaxed with its cell in r²SCAN (our DFT code). The gap with vibrations is from one snapshot, so its difference from the gap at rest is noisy. A gap is at Γ. It passes over one filled level for every 20 anions, and up to as many empty ones that are spread over fewer than ten atoms. The number of empty levels that are passed over is 0 in r²SCAN, 0 in HSE06, and in dielectric-dependent PBE0 0 at rest and 1 in the snapshot. So those four gaps may not all end on the same level. With no empty level passed over in each, and the same filled ones, the gaps would be 3.48, 4.52, 5.49 and 5.07 eV. Our DFT code is version 0.2.0, and VASP is version 6.6.1, in our patched build r10. PET-MAD gives forces in two ways, as the gradient of its energy and by a quicker direct prediction, which needn't agree with it. This cell was quenched with the gradient, and the glasses in the method's own check against measurements with the direct forces. The optical permittivity is from r²SCAN in VASP.", "check_against_measurements": {"summary": "This method failed its check, against internal photoemission from one group on 12 channels and photoemission from seven groups on silicon. Between channels, a change in the insulator's conduction edge over the channel's valence edge was 0.68 eV off (root mean square), where 0.5 was allowed and predicting no change gives 0.70. A change of insulator was 0.69 eV off for electrons, against 0.64, and 0.87 for holes, against 0.92. Without silica, both were about twice as far off as predicting no change. Against internal photoemission, the conduction edges of insulators other than silica lay 0.5 eV too low on silicon, on average, and 0.5 eV too high on germanium. Barriers for holes were 0.7 eV too high on average, and Al₂O₃'s and HfO₂'s on silicon 0.9 to 2.3 eV too high. Nine of the alloy channels weren't compared, SiGe among them. The channel's gap, which the barrier for electrons subtracts, is unchecked, as are the density, the permittivity and the bonds.", "properties": {}}, "caveats": ["By our own rule, a cell is partly crystallised if its cations' strongest Bragg peak is over half a perfect crystal's. Glassy ones have 0.15 to 0.4 of it, and some lie between.", "The hybrid's gaps of these glasses can miss those of real films by about 2 eV either way. Silica's is 9.9 eV against a measured 8.9 (Afanas'ev and Stesmans, 2000)."], "quench_ps": 14.1, "partly_crystallised": false, "density_g_cm3": 3.373, "optical_permittivity_zz": 3.668, "gap_ev": {"r2scan": 3.479, "hse06": 4.521, "dielectric_dependent_pbe0": 5.494, "dielectric_dependent_pbe0_with_vibrations": 5.253}, "cations": {"B": {"anions_around": 3.0, "median_bond_angstrom": 1.364}, "Nb": {"anions_around": 5.25, "median_bond_angstrom": 1.93}}, "largest_force_left_ev_angstrom": 0.049, "structure_from_learned_potential": {"lattice_angstrom": [[12.032, 0.0, 0.0], [0.0, 12.032, 0.0], [0.0, 0.0, 12.032]], "sites_fractional": [["B", 0.9552, 0.3819, 0.6306], ["O", 0.6852, 0.5286, 0.7724], ["O", 0.6338, 0.5337, 0.4912], ["O", 0.9587, 0.2546, 0.3264], ["Nb", 0.8997, 0.846, 0.3153], ["O", 0.0974, 0.1249, 0.1318], ["O", 0.224, 0.8633, 0.4832], ["Nb", 0.362, 0.5868, 0.1607], ["O", 0.3415, 0.5501, 0.3386], ["O", 0.4552, 0.1318, 0.4604], ["O", 0.9997, 0.9508, 0.3977], ["O", 0.4647, 0.2283, 0.6701], ["O", 0.6194, 0.0223, 0.0527], ["Nb", 0.2926, 0.5732, 0.8449], ["O", 0.2704, 0.431, 0.818], ["Nb", 0.1684, 0.8138, 0.1491], ["O", 0.3036, 0.2222, 0.83], ["Nb", 0.614, 0.6355, 0.8562], ["O", 0.9641, 0.2931, 0.06], ["O", 0.2373, 0.6377, 0.4887], ["O", 0.3784, 0.1038, 0.1083], ["O", 0.6126, 0.5233, 0.9883], ["O", 0.7119, 0.1172, 0.9053], ["O", 0.3259, 0.5945, 0.012], ["Nb", 0.2909, 0.3707, 0.3139], ["O", 0.1135, 0.7325, 0.0387], ["Nb", 0.1664, 0.986, 0.7477], ["O", 0.9419, 0.7939, 0.9255], ["O", 0.8359, 0.4046, 0.6323], ["O", 0.4657, 0.6148, 0.8464], ["O", 0.0428, 0.8298, 0.2356], ["O", 0.7009, 0.7208, 0.9752], ["Nb", 0.6841, 0.4042, 0.0413], ["Nb", 0.5835, 0.159, 0.3869], ["O", 0.0161, 0.3575, 0.721], ["B", 0.5899, 0.6599, 0.2516], ["B", 0.327, 0.6243, 0.4237], ["O", 0.2277, 0.9431, 0.0899], ["O", 0.2795, 0.7159, 0.2068], ["O", 0.4888, 0.14, 0.9203], ["O", 0.6208, 0.7673, 0.7615], ["B", 0.9984, 0.8974, 0.9362], ["O", 0.8299, 0.4563, 0.3905], ["O", 0.2181, 0.9952, 0.3027], ["Nb", 0.2345, 0.0844, 0.1817], ["B", 0.0342, 0.36, 0.0038], ["O", 0.9779, 0.4975, 0.2458], ["O", 0.3657, 0.329, 0.4407], ["O", 0.6966, 0.6298, 0.2444], ["B", 0.5532, 0.2913, 0.6951], ["B", 0.6986, 0.0259, 0.9714], ["O", 0.7055, 0.9375, 0.5952], ["Nb", 0.5211, 0.1436, 0.0731], ["O", 0.8918, 0.6547, 0.0936], ["O", 0.0936, 0.0028, 0.605], ["Nb", 0.1383, 0.9861, 0.456], ["O", 0.1428, 0.6165, 0.8614], ["O", 0.2995, 0.9968, 0.8376], ["O", 0.8933, 0.6957, 0.3365], ["O", 0.7902, 0.8923, 0.4197], ["Nb", 0.713, 0.4163, 0.4896], ["Nb", 0.159, 0.2898, 0.7814], ["O", 0.4111, 0.7005, 0.4601], ["O", 0.8354, 0.1122, 0.1362], ["O", 0.5873, 0.3198, 0.8014], ["O", 0.6361, 0.3309, 0.6222], ["O", 0.9989, 0.3845, 0.5277], ["Nb", 0.7369, 0.3684, 0.7643], ["Nb", 0.569, 0.8744, 0.6573], ["O", 0.513, 0.6181, 0.1752], ["O", 0.2332, 0.2981, 0.6322], ["O", 0.7599, 0.9333, 0.9544], ["O", 0.5611, 0.8225, 0.499], ["O", 0.271, 0.229, 0.251], ["Nb", 0.9871, 0.3871, 0.3691], ["O", 0.1175, 0.1425, 0.7712], ["B", 0.5115, 0.7514, 0.4296], ["B", 0.7281, 0.9593, 0.4869], ["O", 0.6392, 0.3059, 0.3986], ["Nb", 0.3997, 0.1101, 0.7923], ["O", 0.1074, 0.3161, 0.9289], ["Nb", 0.8158, 0.807, 0.0274], ["O", 0.3431, 0.4318, 0.1721], ["O", 0.9086, 0.132, 0.9002], ["O", 0.064, 0.9321, 0.8521], ["O", 0.5533, 0.7357, 0.3261], ["Nb", 0.0107, 0.6132, 0.952], ["O", 0.5221, 0.0003, 0.7295], ["O", 0.7743, 0.4464, 0.1561], ["Nb", 0.317, 0.2021, 0.546], ["O", 0.9071, 0.5835, 0.8576], ["O", 0.4163, 0.8224, 0.6483], ["O", 0.7755, 0.3717, 0.9203], ["O", 0.5795, 0.2927, 0.0779], ["O", 0.5564, 0.1363, 0.2399], ["O", 0.9751, 0.9552, 0.0291], ["O", 0.798, 0.222, 0.7648], ["B", 0.8088, 0.1539, 0.8554], ["O", 0.1491, 0.4043, 0.3513], ["O", 0.1949, 0.8344, 0.6961], ["Nb", 0.2868, 0.7547, 0.5986], ["O", 0.3082, 0.079, 0.6479], ["O", 0.6886, 0.057, 0.4396], ["O", 0.0356, 0.4738, 0.019], ["Nb", 0.9517, 0.1297, 0.0557], ["O", 0.2044, 0.1393, 0.4628], ["O", 0.8143, 0.854, 0.1795], ["Nb", 0.8498, 0.5778, 0.2249], ["O", 0.3008, 0.6336, 0.7009]]}, "structure_after_r2scan": {"lattice_angstrom": [[12.238, -0.39, -0.241], [-0.39, 11.724, -0.081], [-0.241, -0.081, 12.159]], "sites_fractional": [["B", 0.9784, 0.39, 0.6214], ["O", 0.7014, 0.5551, 0.7846], ["O", 0.6657, 0.554, 0.5334], ["O", 0.9101, 0.2613, 0.3352], ["Nb", 0.8828, 0.8542, 0.3152], ["O", 0.1346, 0.1109, 0.0879], ["O", 0.22, 0.8485, 0.4764], ["Nb", 0.3415, 0.5934, 0.1491], ["O", 0.3367, 0.5424, 0.3266], ["O", 0.4488, 0.1581, 0.4551], ["O", 0.9955, 0.9453, 0.4056], ["O", 0.513, 0.2428, 0.7212], ["O", 0.6452, 0.0431, 0.0732], ["Nb", 0.3002, 0.5755, 0.8356], ["O", 0.2706, 0.4271, 0.8296], ["Nb", 0.1419, 0.7977, 0.1555], ["O", 0.3138, 0.2174, 0.8266], ["Nb", 0.6103, 0.6481, 0.8509], ["O", 0.9885, 0.2834, 0.0659], ["O", 0.2334, 0.6153, 0.4756], ["O", 0.3948, 0.0582, 0.1273], ["O", 0.5975, 0.5336, 0.9834], ["O", 0.7327, 0.141, 0.9285], ["O", 0.3168, 0.6174, 0.0014], ["Nb", 0.2718, 0.3694, 0.2964], ["O", 0.0799, 0.6992, 0.0499], ["Nb", 0.1638, 0.9613, 0.7501], ["O", 0.9287, 0.7579, 0.914], ["O", 0.8693, 0.4181, 0.6383], ["O", 0.4587, 0.6097, 0.8331], ["O", 0.0218, 0.8309, 0.2332], ["O", 0.6903, 0.7365, 0.9647], ["Nb", 0.6643, 0.4075, 0.0194], ["Nb", 0.5812, 0.1763, 0.3945], ["O", 0.0437, 0.3525, 0.7047], ["B", 0.5692, 0.6632, 0.2564], ["B", 0.3208, 0.6144, 0.4125], ["O", 0.2161, 0.9139, 0.0871], ["O", 0.2526, 0.7037, 0.2123], ["O", 0.4842, 0.1079, 0.9293], ["O", 0.6119, 0.7712, 0.7482], ["B", 0.9931, 0.862, 0.9267], ["O", 0.8272, 0.4712, 0.4022], ["O", 0.2087, 0.9795, 0.2953], ["Nb", 0.2502, 0.0652, 0.1765], ["B", 0.0473, 0.3509, 0.9968], ["O", 0.9474, 0.5004, 0.2401], ["O", 0.3414, 0.3434, 0.4308], ["O", 0.6669, 0.6193, 0.2624], ["B", 0.6015, 0.3127, 0.7451], ["B", 0.7156, 0.0419, 0.9878], ["O", 0.7014, 0.9353, 0.5882], ["Nb", 0.5254, 0.1338, 0.0804], ["O", 0.8415, 0.6572, 0.1072], ["O", 0.1121, 0.9887, 0.6007], ["Nb", 0.1392, 0.9743, 0.4516], ["O", 0.1434, 0.6241, 0.848], ["O", 0.3008, 0.9881, 0.8121], ["O", 0.8675, 0.704, 0.338], ["O", 0.7776, 0.9089, 0.4105], ["Nb", 0.7346, 0.4337, 0.5209], ["Nb", 0.1671, 0.2794, 0.777], ["O", 0.3998, 0.7022, 0.4499], ["O", 0.8963, 0.0827, 0.1574], ["O", 0.6374, 0.3481, 0.8496], ["O", 0.676, 0.3558, 0.6694], ["O", 0.0115, 0.3996, 0.5169], ["Nb", 0.794, 0.415, 0.7953], ["Nb", 0.5615, 0.8797, 0.6465], ["O", 0.4913, 0.6292, 0.1734], ["O", 0.2437, 0.2985, 0.634], ["O", 0.7627, 0.9447, 0.9649], ["O", 0.5273, 0.86, 0.4843], ["O", 0.2799, 0.2169, 0.2394], ["Nb", 0.9711, 0.3938, 0.3618], ["O", 0.126, 0.1253, 0.7663], ["B", 0.492, 0.7702, 0.4199], ["B", 0.7175, 0.9669, 0.4825], ["O", 0.6409, 0.3207, 0.438], ["Nb", 0.4156, 0.121, 0.7848], ["O", 0.1087, 0.3031, 0.9195], ["Nb", 0.8176, 0.81, 0.0314], ["O", 0.3059, 0.4358, 0.1515], ["O", 0.9201, 0.1163, 0.9025], ["O", 0.0661, 0.8989, 0.8537], ["O", 0.5431, 0.7482, 0.3264], ["Nb", 0.0204, 0.601, 0.9232], ["O", 0.5261, 0.0028, 0.7229], ["O", 0.7312, 0.4376, 0.1598], ["Nb", 0.3094, 0.2114, 0.5311], ["O", 0.918, 0.5321, 0.8216], ["O", 0.4099, 0.808, 0.6463], ["O", 0.8033, 0.419, 0.9548], ["O", 0.5554, 0.2903, 0.06], ["O", 0.5605, 0.1663, 0.2449], ["O", 0.9694, 0.9198, 0.0197], ["O", 0.8336, 0.2599, 0.8048], ["B", 0.8289, 0.1707, 0.8756], ["O", 0.1281, 0.3815, 0.3172], ["O", 0.1887, 0.8128, 0.6856], ["Nb", 0.28, 0.7409, 0.588], ["O", 0.3441, 0.1005, 0.633], ["O", 0.6741, 0.0663, 0.4446], ["O", 0.0451, 0.4689, 0.0023], ["Nb", 0.9813, 0.1165, 0.0524], ["O", 0.195, 0.1358, 0.4517], ["O", 0.8032, 0.8635, 0.1753], ["Nb", 0.8129, 0.5683, 0.2298], ["O", 0.283, 0.6137, 0.6884]]}, "run_times": ["r²SCAN and HSE06 on the channel's crystal in our DFT code (8 atoms): 26 s on 16 vCPUs (Intel Xeon).", "melt and quench of the insulator on the channel with PET-MAD, 10 runs (219 atoms): 747 to 1,270 s each on 16 vCPUs (AMD EPYC, Intel Xeon).", "r²SCAN relaxation of the stack in our DFT code, 10 runs (219 atoms): 192 to 514 s each on 16 vCPUs (Intel Xeon).", "melt, quench and vibrations of the glass with PET-MAD, on its energy's gradient, 6 runs (109 atoms): 3,939 to 4,280 s each on 4 vCPUs (AMD EPYC).", "r²SCAN relaxation of the glass in our DFT code, 6 runs (109 atoms): 266 to 887 s each on 16 vCPUs (AMD EPYC, Intel Xeon).", "levels of the glass in our DFT code, once with HSE06 and twice with dielectric-dependent PBE0, 6 runs (109 atoms): 284 to 439 s each on 16 vCPUs (AMD EPYC)."]}